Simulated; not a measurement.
{"formula": "Li2GeF6", "space_group": "P4_2/mnm", "property": "point defect", "of": {"defect": "Sb on Ge's site"}, "method": {"name": "r²SCAN supercell at one k-point, searched from several starting structures in PBEsol, relaxed in VASP, given its energies by single points in our DFT code, corrected for its size, and set against HSE06's band edges", "program": "VASP 6.6.1 for the supercells' structures, with our DFT code for their energies, our DFT code for the band edges and the permittivity, and pydefect 0.10.1 for the correction", "known_error": "Twenty donors' levels were 0.15 eV from measured ones on average, but the seven deeper than 0.1 eV were 0.4 off and the worst 1.4; formation energies were 0.5 eV off for Schottky and Frenkel pairs, nearly all in halides, and a like calculation of neutral oxygen vacancies was 0.8 eV off. All those tests but the oxygen vacancies' had VASP's energies for the supercells, and not our DFT code's. The cells weren't relaxed again in our DFT code, which would usually change the energies only slightly. A capture's relaxation and emission peak are more sensitive to that."}, "notes": ["Charges from +1 to −1 were calculated, in a supercell of 90 atoms whose images lie 9.9 Å apart. There, at one mean-value k-point, away from Γ, VASP relaxed ten defect structures with PBEsol, and then, with r²SCAN, the best at each charge that the defect held. A relaxation stops, often at its first step in the second functional, once it is predicted to gain under 4 meV more in the first or 8 meV in the second, and that gain is counted. One that runs out of steps may have up to 50 meV left. The size correction (after Kumagai and Oba) uses a static permittivity of 5.6 to 6.3 by axis.", "The remaining notes are on the crystal's structure and ground state.", "The gap of a halide in r²SCAN is typically 25 to 35% too narrow, by our tests."], "caution": "Some of these results are doubtful; see the notes after them.", "structure": {"cell": {"a": 4.558, "c": 8.756}, "sites": [["Li", "4e", 0, 0, 0.3384], ["Ge", "2a", 0, 0, 0], ["F", "4f", 0.2805, 0.2805, 0], ["F", "8j", 0.3096, 0.3096, 0.3493]], "relaxed_in": "r²SCAN", "starting_structure": "a calculated one from the Materials Project"}, "values": {"host_band_gap_eV": 8.81, "stable_charges": [1, 0, -1], "transition_levels": [{"charges": "+1/0", "above_valence_band_eV": 5.52, "below_conduction_band_eV": 3.29}, {"charges": "0/-1", "above_valence_band_eV": 5.68, "below_conduction_band_eV": 3.13}], "formation_energy_with_fermi_level_at_valence_band_top_eV": {"+1": -4.18, "0": 1.33, "-1": 7.02}, "formation_energy_with_fermi_level_in_mid_gap_eV": 0.22, "growth_for_these_energies": {"favours_the_defect": "most", "chemical_potentials_from_elements_at_0_K_eV": {"Sb": -1.56, "Ge": -2.79}, "in_equilibrium_with": ["solid LiF from the Materials Project", "solid LiSbF₄ from the Materials Project", "solid LiSbF₆ from the Materials Project"]}, "unpaired_electrons": {"+1": 0, "0": 1, "-1": 0}, "capture_of_a_carrier": {"charge_before": 0, "captures": "hole", "zero_phonon_line_eV": 5.52, "relaxation_energy_eV": null, "mean_phonon_energy_meV": null, "huang_rhys_factor": null, "classical_barrier_to_nonradiative_capture_eV": null, "emission_peak_if_radiative_eV": null, "emission_width_at_300_K_eV": null}}, "ground_state": {"method": "r²SCAN", "program": "our DFT code", "energy_above_hull_meV_per_atom": 0, "magnetic_order": "none"}, "notes_on_the_results": {"notes": ["Aligned by the mean electrostatic potential, HSE06's valence-band top lies 1.16 eV below r²SCAN's, and its conduction-band bottom 0.47 eV above r²SCAN's, whose gap is 7.19 eV with the supercell's settings. Unless it is said below, a deep level stays put while those edges move, so its depth changes by that edge's shift.", "The formation energies and levels are from single points in our DFT code with r²SCAN, at the same k-point, on the structures that VASP relaxed: the perfect cell's and the defect's at charges of +1, 0 and −1. The elements' energies are our DFT code's too, as the chemical potentials are. The structures, the spins, the orbitals that decide which states count and the relaxation that follows a capture are VASP's. So are r²SCAN's own gap and band edges above, and the energy by which the perfect crystal traps a carrier, which therefore compares only roughly with the energies here.", "At a charge of +1, it has 6 F at 1.89 Å, where Ge had 6 F at 1.80 Å. At a charge of 0, with one unpaired electron and 38% of the atoms' spin on one Sb, it has 6 F at 2.02 Å, where Ge had 6 F at 1.80 Å. At a charge of −1, it has 6 F at 2.15 to 2.20 Å, where Ge had 6 F at 1.80 Å.", "At a charge of 0 the defect can capture a hole from the valence-band top, which frees 5.52 eV. The energy that the atoms then give to phonons is too sensitive to the small forces that were left on the initial structure, so it isn't given, and nor is what follows from it. Any error in HSE06's gap passes into these energies. The hole is taken from its band's edge, though by this method it first traps itself in this crystal, by 1.67 eV, which would lower the zero-phonon line by as much.", "F₂ is taken as no richer than at 1000 K and 1 bar, and all else is at 0 K. With the Fermi level less than 4.18 eV above the valence-band top, or less than 1.79 eV below the conduction-band bottom, its energy is below zero, so it would form until it had pushed the Fermi level back.", "The charge 0 is stable by only 0.08 eV, which is within this method's error, so it may not be stable at all. Only the nearest neighbours are listed, so longer bonds may be left out. HSE06 often makes so wide a gap too narrow, by a few tenths of an eV or, in the widest, by over 2 eV, so levels may lie further from one edge or both than is given, and one just inside the true gap may be missed. The edges' error also passes into the formation energies of charged states, and of those with a shallow or localised carrier."]}, "run_times": {"this_property": ["Our DFT code, r²SCAN single point (18 atoms, 75 k-points): 6 s on 4 vCPUs (AMD EPYC).", "Our DFT code, HSE06 single point with band energies (18 atoms, 32 k-points, bands at 1 k-point): 19 s on 16 vCPUs (Intel Xeon).", "Our DFT code, r²SCAN single point with band energies (18 atoms, 128 k-points, bands at 4 k-points): 16 s on 4 vCPUs (Intel Xeon).", "Our DFT code, r²SCAN DFPT Γ-point phonons, permittivity and Born charges with their ground state (18 atoms, 75 k-points, further k-points of its own for the field's response): 36 s on 16 vCPUs (AMD EPYC).", "pydefect, finite-size charge corrections, 11 runs: 2 to 3 s each on 4 vCPUs, summing to 23 s.", "Our DFT code, r²SCAN single point, 4 runs (90 atoms, 1 k-point): from 35 s (charged cell) to 2.6 min (spin-polarised) on 4 vCPUs (Intel Xeon), summing to 4.6 min.", "Its runs, timed or not, include those on the perfect crystal, and any on an element, but not those behind its hull of competing phases."]}}